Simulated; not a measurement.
{"formula": "Ce3Mn4Sn4", "space_group": "Immm", "property": "a calculation that gave no result", "of": {"calculation": "a slab", "settings": {"faces": 3, "most_electrons": 2100, "hybrid_electrons": 1200, "states": true, "thickness": 12, "hybrid": false}, "face": "(0 1 1)"}, "method": {"name": "a slab, for the crystal as relaxed in r²SCAN", "program": "dft"}, "notes": ["The remaining notes are on the crystal's structure and ground state.", "r²SCAN leaves the 4f electron of trivalent Ce at the Fermi level, which can make an insulator a metal. A partly filled 4f shell has several states in r²SCAN, and a calculation can end in one that is up to 0.1 eV per atom above the lowest.", "r²SCAN can give a metal moments that are too large, or that the real one lacks, and can choose the wrong order.", "r²SCAN's large moments on Mn made several metals' volumes over 5% too large in our tests."], "caution": "The crystal's structure or ground state is in some doubt; see the notes after the results.", "structure": {"cell": {"a": 4.642, "b": 7.511, "c": 15.168}, "sites": [["Ce", "2a", 0, 0, 0], ["Ce", "4j", 0.5, 0, 0.3744], ["Mn", "8l", 0, 0.3131, 0.326], ["Sn", "4h", 0, 0.197, 0.5], ["Sn", "4i", 0, 0, 0.2177]], "relaxed_in": "r²SCAN", "starting_structure": "a calculated one from the Open Quantum Materials Database"}, "notes_on_the_results": {"notes": ["The slab of (0 1 1) gave no values. A run needed more time or memory than it was given.", "The remaining notes are on the crystal's structure and ground state.", "The magnetic order is undecided, since the lowest states are too close to rank with confidence.", "In its magnetic order, a distortion shifts atoms by up to 0.01 Å, which is averaged out in the structure that is given.", "A further run with spin–orbit coupling ended with markedly other moments than the ground state's, which may or may not be the coupling's doing."]}, "run_times": {"this_calculation": ["The learned potential PET-OMat, first guess at the structure, which DFT may not use (22 atoms): 10 s on 4 vCPUs (AMD EPYC).", "The learned potential PET-OMat, screening and relaxations of candidate slabs, 3 runs (at most 96 atoms): from 57 s (1 face) to 9.9 min (13 faces) on 16 vCPUs (AMD EPYC), summing to 14 min.", "r²SCAN relaxation in a fixed cell, with its SCF unconverged, 7 runs (spin-polarised, cell with vacuum): from 16 min (22 atoms, 40 k-points) to 4.2 h (66 atoms, 15 k-points) on 16 vCPUs, summing to 10 h.", "r²SCAN relaxation in a fixed cell, out of memory, 3 runs (spin-polarised, cell with vacuum): from 5 s to 9 s (both of those: 44 atoms, 24 k-points) on 32 vCPUs (Intel Xeon), summing to 21 s.", "r²SCAN relaxation in a fixed cell (22 atoms, 40 k-points, spin-polarised, cell with vacuum, 18 steps): 2.0 h on 32 vCPUs (AMD EPYC).", "r²SCAN single point, with its SCF unconverged, 2 runs (22 atoms, spin-polarised): 13 min (480 k-points) and 64 min (96 k-points, cell with vacuum) on 16 vCPUs.", "r²SCAN single point, 2 runs (22 atoms, spin-polarised): 42 min (480 k-points) and 2.2 h (96 k-points, cell with vacuum) on 32 vCPUs (Intel Xeon).", "Together these used 343 vCPU-hours."], "relaxation_and_ground_state": ["r²SCAN single point (11 atoms, 48 k-points, spin-polarised): 98 s on 4 vCPUs (AMD EPYC).", "r²SCAN single point, 41 runs (spin-polarised): from 42 s (11 atoms, 200 k-points, light settings) to 11 min (22 atoms, 120 k-points, light settings) on 16 vCPUs (AMD EPYC), summing to 1.9 h.", "r²SCAN single point, 3 runs (22 atoms, spin-polarised): from 16 min (200 k-points) to 23 min (160 k-points) on 32 vCPUs (AMD EPYC), summing to 60 min.", "r²SCAN relaxation, 7 runs (spin-polarised): from 4.8 min (11 atoms, 160 k-points, 8 steps) to 52 min (22 atoms, 80 k-points, 5 steps) on 16 vCPUs, summing to 2.3 h.", "r²SCAN relaxation (22 atoms, 160 k-points, spin-polarised, 4 steps): 49 min on 32 vCPUs (AMD EPYC).", "r²SCAN relaxation, with its SCF unconverged (11 atoms, 135 k-points, spin-polarised): 2.6 min on 16 vCPUs (AMD EPYC).", "r²SCAN single point, with its SCF unconverged (22 atoms, 200 k-points, spin-polarised): 11 min on 16 vCPUs (AMD EPYC).", "r²SCAN single point with band energies, 3 runs (22 atoms, 200 k-points, bands at 98 k-points, spin-polarised): 8.3 to 8.8 min each on 16 vCPUs (AMD EPYC), summing to 26 min.", "r²SCAN single point with density of states (22 atoms, 32 k-points, 256-point k-mesh for the density of states, spin-polarised): 3.5 min on 16 vCPUs (AMD EPYC).", "r²SCAN+SOC single point with density of states (22 atoms, 32 k-points, 256-point k-mesh for the density of states): 43 min on 16 vCPUs (AMD EPYC).", "Together these used 149 vCPU-hours."]}}